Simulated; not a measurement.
{"formula": "C3H9HgI3S", "space_group": "P2_1/c", "property": "Bader charges", "method": {"name": "r²SCAN+rVV10, with Bader's analysis of the density", "program": "our DFT code", "known_error": "In our tests on over 100 crystals, our DFT code's and VASP's mean charges of an element differed by 0.01 e in the median, and by about 0.3 e at most, in perchlorates, where our DFT code's match a calculation with all the electrons."}, "notes": ["A Bader charge is not an oxidation state: in a salt it's usually smaller, and in an alloy it also counts how the atoms share the space.", "Our own script averages the atoms' charges, and gives any maximum of the density on a bond between two like atoms of a non-metal or metalloid to those atoms.", "The values leave out spin–orbit coupling.", "The remaining notes are on the crystal's structure and ground state.", "In a crystal of molecules, the gap in r²SCAN+rVV10 was typically 35 to 45% narrower than by G₀W₀ in our tests.", "With spin–orbit coupling a gap in r²SCAN+rVV10 is usually too narrow, so it needn't be nearer the real one than the gap without."], "caution": "The crystal's structure or ground state is in some doubt; see the notes after the results.", "structure": {"cell": {"a": 8.482, "b": 14.872, "c": 11.634, "beta": 128.26}, "sites": [["Hg", "4e", 0.1759, 0.0294, 0.429], ["C", "4e", 0.0954, 0.1855, 0.8835], ["C", "4e", 0.4154, 0.2231, 0.8838], ["C", "4e", 0.463, 0.1113, 0.0939], ["H", "4e", 0.0074, 0.7121, 0.7273], ["H", "4e", 0.0213, 0.1348, 0.9026], ["H", "4e", 0.158, 0.2393, 0.9645], ["H", "4e", 0.3165, 0.2434, 0.7692], ["H", "4e", 0.3904, 0.0633, 0.1185], ["H", "4e", 0.3982, 0.5833, 0.3778], ["H", "4e", 0.439, 0.2224, 0.4557], ["H", "4e", 0.4426, 0.6986, 0.5863], ["H", "4e", 0.5068, 0.6749, 0.3492], ["S", "4e", 0.2962, 0.1304, 0.9002], ["I", "4e", 0.0261, 0.5861, 0.3531], ["I", "4e", 0.104, 0.6348, 1.0078], ["I", "4e", 0.4604, 0.5945, 0.8289]], "relaxed_in": "r²SCAN+rVV10", "starting_structure": "a calculated one from the Materials Project"}, "values": {"mean_charges_e": {"Hg": 0.45, "C": -0.18, "H": 0.1, "S": 0.39, "I": -0.4}, "mean_basin_volumes_Å3": {"Hg": 26.6, "C": 11.1, "H": 6.4, "S": 18.9, "I": 49.7}}, "ground_state": {"method": "r²SCAN+rVV10", "program": "our DFT code", "energy_above_hull_meV_per_atom": 0, "magnetic_order": "none"}, "notes_on_the_results": {"notes": ["The remaining notes are on the crystal's structure and ground state.", "The ground state's band edges weren't searched for again with spin–orbit coupling, so its gap with that may be too wide."]}, "run_times": {"this_property": ["Our DFT code, r²SCAN+rVV10 single point with Bader charges (68 atoms, 40 k-points): 59 s on 16 vCPUs (Intel Xeon)."]}}